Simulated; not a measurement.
{"formula": "MgGeP", "space_group": "R-3m", "property": "optical response and colour of a metal", "method": {"name": "r²SCAN", "program": "dft", "known_error": "In our tests on 21 metals, its reflectance near 633 nm missed the measured one by 4 percentage points in the median, but by 19 to 28 in copper, TiN and AuAl₂, and in an earlier test by 38 in VN."}, "notes": ["The spectrum is that of independent particles, without local fields or spin–orbit coupling. The free electrons' damping isn't calculated, but taken as 0.1 eV. The transitions between bands are smeared by 0.1 eV, and their lifetimes, which would smooth peaks and dips, are left out.", "A reflectance is a flat surface's at normal incidence, and the colour is that of its mirror reflection in daylight. They and ε are means over polarisations. The film is free-standing and has that mean ε, and the sunlight is AM1.5G. The sphere is far smaller than the wavelength, and a value for a range is a mean over photon energy. The dip is the lowest clear local minimum from 390 to 750 nm, and its place is only rough."], "caution": "Some of these results are doubtful; see the notes after them.", "values": {"unscreened_plasma_energy_of_free_electrons_eV": null, "polarisation_of_plasmon_and_onset": "none, as they are those of the mean ε", "lowest_plasmon_eV": null, "interband_onset_eV": null, "reflectance_percent": {"450 nm": 32, "550 nm": 28, "633 nm": 25, "650 nm": 25}, "permittivity_at_633_nm": {"ε1": 8.6, "ε2": 2.7}, "dip_in_reflectance": {"wavelength_nm": 630, "reflectance_percent": 25}, "interband_ε2": {"0.5 eV": 4.2, "0.75 eV": 5.6, "1 eV": 11, "1.25 eV": 7.0, "1.5 eV": 4.7, "2 eV": 2.5, "3 eV": 6.1, "5 eV": 14}, "colour_CIELAB": {"L*": 60, "a*": -3, "b*": -6, "C*": 6}, "sunlight_absorbed_by_an_opaque_piece_percent": 68, "daylight_through_a_10_nm_film_percent": 61, "width_of_hyperbolic_range_eV": 0.0, "absorption_of_a_small_sphere_in_water_um2_per_um3": {"400 to 700 nm": 5.2, "700 to 1350 nm": 5.9}, "mean_interband_ε2_from_800_to_2500_nm": 6.8}, "structure": {"cell": {"a": 4.255, "c": 25.859}, "sites": [["Mg", "6c", 0, 0, 0.1237], ["Ge", "6c", 0, 0, 0.3184], ["P", "6c", 0, 0, 0.2284]], "relaxed_in": "r²SCAN", "starting_structure": "a calculated one from the Alexandria database"}, "ground_state": {"method": "r²SCAN", "program": "dft", "energy_above_hull_meV_per_atom": 96, "magnetic_order": "none"}, "notes_on_the_results": {"notes": ["In this method it is a semimetal, whose few free carriers depend on how the Fermi level is smeared. Their plasma energy comes out about 0.9 eV (1.1 across c and 0.5 along c), which is too rough to count as a value, and the plasmon gets none either.", "Up to 8 eV, the mean ε₂ of the transitions between bands has local peaks of 11 at 1.0 eV, 21 at 3.8 eV and 14 at 5.0 eV. It is already over 1 at 0.3 eV, the lowest energy that is looked at, so no onset is given.", "At 633 nm, by axis, ε is 5.1 + 2.9i across c and 16 + 2.4i along c. Depending on the polarisation, it reflects 19% across c and 36% along c, a contrast of 17 points.", "Between 0.5 and 5 eV, a small sphere of it in water absorbs with its most prominent peak at 1.48 eV, where its cross-section for each volume is 7.7 μm² per μm³ and ε is 3.6 + 6.2i for the polarisation that absorbs most. By 5 eV that cross-section has risen further, to 32. The sphere's plasmon needs ε₁ near −3.5 and a small ε₂.", "From 4.06 eV to 5.30 eV, ε₁ is negative for one polarisation and positive for another. But to count as hyperbolic it has to be larger in size than ε₂ in both, and no such range is 0.05 eV wide. Within that stretch it comes nearest at 4.89 eV, where ε is 5.7 + 14i across c and −6.4 + 16i along c."]}, "run_times": {"this_property": ["r²SCAN single point with independent-particle optics (6 atoms, 400 k-points, 69 bands, k·p interpolation between the k-points): 23 s on 4 vCPUs (AMD EPYC)."]}}